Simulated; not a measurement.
{"formula": "C32H16Cl2N8Sn", "space_group": "P-1", "property": "effective masses", "method": {"name": "r²SCAN+rVV10 without spin–orbit coupling or phonons, as the bare bands' conductivity masses, averaged over each edge's carriers at 300 K", "program": "The DFT code and BoltzTraP2 26.3.1", "known_error": "We have no test on crystals of molecules, whose masses depend strongly on the functional, and whose real carriers often hop as small polarons."}, "notes": ["A carrier's mass is the harmonic mean over directions.", "The distance to the next band is the least at one k-point, among the states within 0.1 eV of the edge.", "Coordinates of k are in the reciprocal axes of the conventional cell."], "caution": "The crystal's structure or ground state is in some doubt; see the notes after the results.", "values": {"electron_mass_mₑ": 2.4, "electron_masses_by_direction_mₑ": {"at 19° from b": 1.2, "at 19° from the normal to the ab plane": 2.5, "at 8° from the normal to the bc plane": 20}, "electron_density_of_states_mass_mₑ": 4.3, "effective_density_of_conduction_states_at_300_K_per_cm3": 2.3e+20, "conduction_bottom_at": "zone-boundary point k = (0.5, 0, 0.5)", "distance_to_the_next_conduction_band_eV": 0.06, "hole_mass_mₑ": 2.4, "hole_masses_by_direction_mₑ": {"at 15° from b": 1.2, "at 18° from [10−1]": 3.3, "at 16° from [1−11]": 7.5}, "hole_density_of_states_mass_mₑ": 2.4, "effective_density_of_valence_states_at_300_K_per_cm3": 9.6e+19, "valence_top_at": "Γ", "distance_to_the_next_valence_band_eV": 1.09}, "structure": {"cell": {"a": 7.098, "b": 8.571, "c": 11.047, "alpha": 74.28, "beta": 79.37, "gamma": 84.19}, "sites": [["Sn", "1a", 0, 0, 0], ["C", "2i", 0.0001, 0.2161, 0.1772], ["C", "2i", 0.0312, 0.6739, 0.6232], ["C", "2i", 0.064, 0.7806, 0.6909], ["C", "2i", 0.1082, 0.7078, 0.4943], ["C", "2i", 0.1751, 0.9168, 0.6313], ["C", "2i", 0.1792, 0.003, 0.7273], ["C", "2i", 0.1844, 0.3156, 0.9726], ["C", "2i", 0.2183, 0.8428, 0.435], ["C", "2i", 0.2539, 0.9484, 0.5029], ["C", "2i", 0.2597, 0.2269, 0.7923], ["C", "2i", 0.3085, 0.4321, 0.8802], ["C", "2i", 0.3558, 0.376, 0.769], ["C", "2i", 0.3799, 0.5744, 0.886], ["C", "2i", 0.4535, 0.3976, 0.3316], ["C", "2i", 0.4763, 0.4594, 0.6631], ["C", "2i", 0.4992, 0.6589, 0.7786], ["N", "2i", 0.0752, 0.917, 0.8383], ["N", "2i", 0.1123, 0.3219, 0.091], ["N", "2i", 0.161, 0.198, 0.9143], ["N", "2i", 0.2653, 0.1402, 0.7083], ["H", "2i", 0.0527, 0.4309, 0.3291], ["H", "2i", 0.0838, 0.6287, 0.4375], ["H", "2i", 0.276, 0.8644, 0.3342], ["H", "2i", 0.3398, 0.0524, 0.4574], ["H", "2i", 0.3433, 0.6189, 0.9708], ["H", "2i", 0.3611, 0.3287, 0.4143], ["H", "2i", 0.4434, 0.2295, 0.2191], ["H", "2i", 0.4855, 0.5881, 0.4199], ["Cl", "2i", 0.2799, 0.8515, 0.0897]], "relaxed_in": "r²SCAN+rVV10", "starting_structure": "a measured one from the Crystallography Open Database"}, "ground_state": {"method": "r²SCAN+rVV10", "program": "dft", "energy_above_hull_meV_per_atom": 215, "magnetic_order": "none"}, "notes_on_the_results": {"notes": ["The remaining notes are on the crystal's structure and ground state.", "Its volume ends 5% smaller than in the measured structure from which it began. The calculation leaves out thermal and zero-point expansion.", "In our tests on crystals of molecules, so narrow a gap in r²SCAN+rVV10 was typically 25 to 40% narrower than HSE06's, which may itself be too narrow."]}, "run_times": {"this_property": ["r²SCAN+rVV10 single point with band energies, 7 runs (59 atoms, 18 k-points): from 12 s (bands at 14 k-points) to 95 s (bands at 320 k-points) on 16 vCPUs (Intel Xeon), summing to 6.0 min.", "BoltzTraP2, band interpolation and Boltzmann transport (59 atoms, 3 bands, 586 irreducible k-points): 26 s on 4 vCPUs (AMD EPYC).", "Together these used 98 vCPU-minutes."]}}